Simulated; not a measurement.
{"material": "amorphous Al₇₉Ti₂₁ oxide", "family": "silicate glasses and oxynitrides", "design": {"base": "Al", "second": "Ti", "second_percent": 21, "third": null, "third_percent": 0, "fourth": null, "fourth_percent": 0, "nitrogen": 0}, "nominal_atomic_percent": {"Al": 30.33, "O": 61.61, "Ti": 8.06}, "method": "One cell of this glass, which learned potentials quenched from the melt and DFT then relaxed. One cell's values scatter about the glass's. Springs kept the hot anions from pairing. So fast a quench leaves more disorder than a real glass has, and the composition may really crystallise or unmix. VASP then calculated the cells in r²SCAN+rVV10 at one k-point, without spin. A cell counts as relaxed if no force is over 0.15 eV/Å. A learned potential proposes how the ions follow a strain or a field, and directions in which it slides are pinned. That can leave one cell's modulus a fifth too high. The moduli are Voigt's averages, an upper bound. Neighbours are counted within 1.32 times the cation's usual distance to its three nearest anions, and their means are over the cations. The mean bond length averages each kind of bond's median. The formation energy is from the elements' crystals and molecules, whose runs had their own cutoff and k-meshes, with no correction. The electrons' responses are plain r²SCAN's. The spectrum is of independent electrons on a finer mesh, with the empty bands raised by HSE06's shift. Tauc's line is fitted where α is 30,000 to 200,000 per cm, and no gap is given where it ends well below the cells' lowest transitions. The index is at 633 nm, from ε∞ in a finite field, with that spectrum's dispersion.", "check_against_measurements": {"summary": "Against measurements on dense films and bulk glasses of oxides and oxynitrides, this method's mean error, and its root-mean-square error in a change, were: density 1% low and 5% (45 cases); Young's modulus 18% low and 21% (29 cases); index 1% high and 3% (34 cases); dielectric constant κ 3% low and 37% (76 cases); Tauc gap 13% low and 23% (31 cases, and 1 with no value). Over amorphous materials of all sorts, they were 1% high and 2% for 50 bond lengths, and 1% high and 13% for 53 coordination numbers. No formation energy or thermal conductivity was compared.", "properties": {"density": {"bar": "met", "least_change_taken_as_resolved": "12%"}, "Young's modulus": {"bar": "missed, with an error in a change of 21% (23% among films), against a bar of 11% and 64% for predicting no change", "least_change_taken_as_resolved": "26%"}, "refractive index": {"bar": "missed, with an error in a change of 4.1% among films, against a bar of 3.5% and 19% for predicting no change", "least_change_taken_as_resolved": "7%"}, "dielectric constant κ": {"bar": "missed, with an error in a change of 37% (45% among films), against a bar of 15% and 90% for predicting no change", "least_change_taken_as_resolved": "45%"}, "Tauc gap": {"bar": "missed, with an error in a change of 23%, against a bar of 9% and 39% for predicting no change", "least_change_taken_as_resolved": "26%"}, "mean bond length": {"bar": "missed, with an error in a change of 2.7% among films, against a bar of 2% and 22% for predicting no change", "least_change_taken_as_resolved": "4%"}, "mean coordination number": {"bar": "missed, with an error in a change of 13% (15% among films), against a bar of 10% and 69% for predicting no change", "least_change_taken_as_resolved": "17%"}}}, "atoms_in_the_cell": {"Al": 30, "O": 61, "Ti": 8}, "density_g_per_cm3": 3.321, "youngs_modulus_gpa": 138.139, "mean_coordination": 4.868, "mean_bond_length_angstrom": 1.845, "formation_energy_ev_per_atom": -3.232, "static_dielectric_constant": 11.089, "refractive_index": 1.829, "tauc_gap_ev": 4.475, "bulk_modulus_gpa": 117.105, "shear_modulus_gpa": 52.992, "electronic_dielectric_constant": 3.249, "hse06_gap_between_levels_at_gamma_ev": 4.546, "failures": [], "structure_from_the_learned_potential": {"cubic_cell_side_angstrom": 10.303, "positions_angstrom": {"Al": [[8.047, 1.067, 4.094], [0.469, 6.035, 1.947], [8.47, 6.471, 10.22], [2.339, 9.994, 9.498], [5.893, 3.907, 3.637], [7.997, 6.51, 3.019], [0.842, 0.941, 1.146], [1.506, 3.567, 1.521], [10.132, 9.011, 9.228], [2.161, 7.459, 4.439], [1.658, 4.376, 6.374], [4.525, 6.47, 5.838], [4.582, 3.843, 6.048], [8.892, 3.711, 2.609], [8.095, 9.483, 1.459], [3.156, 2.258, 3.449], [5.605, 5.851, 0.987], [7.259, 7.807, 6.392], [9.993, 7.09, 5.459], [5.884, 1.155, 2.451], [4.661, 3.312, 0.892], [5.292, 7.783, 3.492], [9.435, 10.171, 6.298], [7.545, 5.12, 5.514], [6.248, 5.233, 8.37], [3.185, 9.867, 2.522], [3.083, 5.71, 10.117], [4.851, 8.583, 0.46], [9.601, 4.711, 7.675], [4.67, 9.191, 7.643]], "O": [[2.419, 10.269, 0.994], [5.906, 2.742, 6.365], [5.737, 1.917, 0.825], [9.888, 10.204, 1.846], [4.049, 9.33, 9.349], [0.708, 7.736, 1.367], [0.841, 2.528, 0.243], [2.278, 5.931, 8.615], [6.569, 2.242, 3.648], [1.457, 8.548, 8.634], [0.254, 5.804, 6.601], [8.226, 3.207, 1.06], [3.198, 3.085, 1.784], [0.238, 4.324, 2.495], [7.982, 0.985, 5.942], [8.819, 8.249, 10.122], [4.59, 8.857, 2.221], [4.242, 6.931, 0.474], [2.01, 9.001, 3.471], [5.537, 4.402, 1.982], [9.764, 0.068, 4.512], [0.571, 1.038, 6.696], [1.372, 1.855, 2.696], [9.339, 5.572, 9.1], [8.442, 6.467, 4.781], [6.813, 3.588, 8.782], [4.849, 5.24, 7.255], [4.053, 0.227, 6.742], [4.213, 0.908, 2.974], [3.831, 7.76, 7.006], [4.202, 3.415, 4.286], [9.018, 9.799, 8.082], [0.514, 0.214, 9.794], [1.861, 5.288, 0.998], [8.637, 8.204, 2.729], [0.832, 3.435, 5.121], [6.525, 9.01, 0.363], [2.368, 1.214, 8.562], [0.763, 3.653, 7.839], [9.2, 2.293, 3.585], [8.907, 8.422, 6.105], [8.986, 2.267, 8.656], [5.767, 5.094, 5.032], [7.202, 0.033, 2.806], [6.73, 6.092, 9.932], [3.844, 7.066, 4.16], [8.41, 3.915, 6.53], [7.264, 6.148, 7.084], [7.679, 4.611, 3.565], [3.063, 3.168, 6.691], [6.392, 8.733, 7.711], [2.39, 1.299, 4.81], [8.087, 0.554, 0.22], [0.594, 6.812, 3.75], [4.456, 4.584, 10.028], [5.959, 7.803, 5.167], [8.926, 5.959, 1.573], [6.662, 1.016, 8.47], [6.32, 6.825, 2.418], [1.228, 8.038, 5.856], [2.698, 5.789, 5.87]], "Ti": [[2.666, 1.33, 6.69], [7.506, 2.307, 10.068], [7.363, 2.33, 7.167], [2.073, 7.166, 7.378], [7.396, 9.802, 9.052], [0.532, 1.792, 4.523], [0.478, 2.038, 8.691], [0.175, 8.734, 2.74]]}}, "structure_relaxed_by_dft": {"cubic_cell_side_angstrom": 10.274, "positions_angstrom": {"Al": [[8.006, 1.057, 4.097], [0.47, 6.025, 1.935], [8.438, 6.442, 10.189], [2.348, 9.98, 9.481], [5.871, 3.897, 3.617], [7.971, 6.487, 3.01], [0.836, 0.95, 1.149], [1.5, 3.568, 1.497], [10.117, 8.973, 9.216], [2.168, 7.402, 4.436], [1.649, 4.39, 6.37], [4.538, 6.475, 5.807], [4.561, 3.857, 6.017], [8.874, 3.695, 2.611], [8.062, 9.448, 1.469], [3.126, 2.268, 3.439], [5.575, 5.836, 0.979], [7.254, 7.77, 6.381], [9.964, 7.06, 5.444], [5.853, 1.142, 2.452], [4.64, 3.294, 0.865], [5.298, 7.787, 3.479], [9.403, 10.13, 6.291], [7.528, 5.094, 5.489], [6.223, 5.211, 8.346], [3.172, 9.84, 2.536], [3.068, 5.696, 10.054], [4.834, 8.568, 0.455], [9.554, 4.672, 7.65], [4.679, 9.183, 7.616]], "O": [[2.42, 10.25, 1.003], [5.86, 2.732, 6.338], [5.716, 1.897, 0.824], [9.848, 10.185, 1.854], [4.054, 9.328, 9.312], [0.713, 7.731, 1.365], [0.827, 2.523, 0.233], [2.27, 5.875, 8.538], [6.548, 2.235, 3.637], [1.476, 8.521, 8.624], [0.242, 5.77, 6.581], [8.205, 3.196, 1.065], [3.183, 3.085, 1.77], [0.246, 4.313, 2.496], [7.942, 0.957, 5.932], [8.792, 8.215, 10.088], [4.588, 8.848, 2.212], [4.211, 6.921, 0.461], [2.008, 8.963, 3.48], [5.519, 4.38, 1.959], [9.737, 0.057, 4.505], [0.554, 1.04, 6.694], [1.363, 1.852, 2.697], [9.308, 5.528, 9.08], [8.415, 6.452, 4.767], [6.773, 3.562, 8.753], [4.833, 5.25, 7.226], [4.09, 0.245, 6.688], [4.191, 0.915, 2.989], [3.831, 7.758, 6.979], [4.175, 3.426, 4.263], [9.009, 9.765, 8.071], [0.522, 0.207, 9.774], [1.842, 5.287, 0.966], [8.615, 8.178, 2.721], [0.847, 3.437, 5.108], [6.515, 8.969, 0.372], [2.375, 1.216, 8.528], [0.746, 3.622, 7.806], [9.168, 2.28, 3.593], [8.895, 8.385, 6.104], [8.938, 2.25, 8.626], [5.751, 5.086, 5.01], [7.163, 0.012, 2.82], [6.703, 6.076, 9.897], [3.856, 7.064, 4.139], [8.378, 3.873, 6.498], [7.254, 6.112, 7.066], [7.658, 4.597, 3.553], [3.054, 3.186, 6.678], [6.386, 8.697, 7.691], [2.37, 1.302, 4.807], [8.063, 0.542, 0.224], [0.589, 6.787, 3.74], [4.44, 4.571, 9.974], [5.96, 7.794, 5.154], [8.902, 5.941, 1.568], [6.626, 0.994, 8.45], [6.299, 6.803, 2.408], [1.226, 8.012, 5.847], [2.682, 5.801, 5.815]], "Ti": [[2.7, 1.341, 6.67], [7.484, 2.295, 10.042], [7.307, 2.309, 7.151], [2.082, 7.169, 7.356], [7.385, 9.754, 9.035], [0.519, 1.788, 4.542], [0.459, 2.011, 8.644], [0.175, 8.725, 2.747]]}}, "run_times": ["melt and quench on the learned potential PET-MAD-S 1.6 (with VASP's single points, to correct its pressure), 6 runs (99 atoms): 5,921 to 7,774 s each on 4 vCPUs (AMD EPYC, Intel Xeon).", "r²SCAN+rVV10 relaxation in VASP, 6 runs (99 atoms): 251 to 906 s each on 16 vCPUs (AMD EPYC, Intel Xeon).", "r²SCAN response to a field in VASP, 4 runs (99 atoms): 736 to 1,298 s each on 16 vCPUs (AMD EPYC).", "r²SCAN+rVV10 force constants in VASP, 4 runs (99 atoms): 446 to 760 s each on 16 vCPUs (AMD EPYC).", "r²SCAN+rVV10 elastic constants in VASP, 6 runs (99 atoms): 603 to 1,021 s each on 16 vCPUs (AMD EPYC, Intel Xeon).", "HSE06 levels in VASP, 4 runs (99 atoms): 132 to 242 s each on 16 vCPUs (AMD EPYC).", "r²SCAN optical spectrum in VASP, 4 runs (99 atoms): 271 to 696 s each on 16 vCPUs (AMD EPYC, Intel Xeon)."]}